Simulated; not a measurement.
{"formula": "La5Ge2Sb", "space_group": "I4/mcm", "property": "a calculation that gave no result", "of": {"calculation": "magnetocrystalline anisotropy", "settings": {"functional": "r2SCAN", "self-consistent": false}}, "method": {"name": "magnetocrystalline anisotropy, for the crystal as relaxed in r²SCAN", "program": "dft"}, "notes": ["The remaining notes are on the crystal's structure and ground state.", "r²SCAN can give a metal moments that are too large, or that the real one lacks, and can choose the wrong order."], "structure": {"cell": {"a": 8.345, "c": 14.344}, "sites": [["La", "4c", 0, 0, 0], ["La", "16l", 0.1561, 0.6561, 0.1412], ["Ge", "8h", 0.3512, 0.8512, 0], ["Sb", "4a", 0, 0, 0.25]], "relaxed_in": "r²SCAN", "starting_structure": "a calculated one from the Alexandria database"}, "ground_state": {"method": "r²SCAN", "program": "dft", "energy_above_hull_meV_per_atom": 25, "magnetic_order": "ferromagnetic"}, "notes_on_the_results": {"notes": ["The anisotropy is not settled, since the spins' response to spin–orbit coupling could not be solved."]}, "run_times": {"this_calculation": ["r²SCAN single point with force-theorem magnetic anisotropy, stopped by an error (16 atoms, 75 k-points, spin-polarised): 63 s on 16 vCPUs (AMD EPYC)."]}}